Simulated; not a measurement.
{"formula": "Pd2Ag4Au3", "space_group": "C2/m", "property": "relaxed structure and formation energy", "method": {"name": "r²SCAN", "program": "dft", "known_error": "On alloys and other crystals with few anions or none in our tests, it missed measured formation enthalpies by 0.05 eV per atom and volumes by 1.5% on average. Its competing phases and elements may have used any of our builds. Put on one zero, their energies agreed within 0.13 meV per atom in nine of ten, but about one magnetic run in fifty ended in another state."}, "notes": ["A learned potential took the relaxation's first steps, and DFT finished it. No distortion of lower symmetry was looked for, except any that an order of spins or orbitals brings, so the crystal may be unstable against one.", "The values with spin–orbit coupling rest on a further run, with no atom moved. All the others leave it out.", "The hull is built from a list of measured and predicted phases of these elements, in the same method. Most of those were relaxed by a learned potential and then loosely by DFT, which in a few left the potential's cell as it was.", "In our tests the cohesive energies of 22 transition metals missed by 0.4 eV per atom on average, and a compound carries its elements' errors in proportion.", "The states at the Fermi level are averaged over about 0.1 eV.", "A label such as Ag1 counts that element's sites, in the structure's order.", "The formation energy is relative to fcc Pd (ferromagnetic in r²SCAN, unlike the real metal; the moments lower that metal by about 10 meV per Pd atom), fcc Ag and fcc Au.", "Our list of phases has no other structure of this formula, so none was compared."], "structure": {"cell": {"a": 9.135, "b": 4.06, "c": 8.607, "beta": 109.31}, "sites": [["Pd", "4i", 0.3345, 0, 0.778], ["Ag", "4i", 0.0007, 0, 0.6682], ["Ag", "4i", 0.3327, 0, 0.1102], ["Au", "2a", 0, 0, 0], ["Au", "4i", 0.3315, 0, 0.4422]], "relaxed_in": "r²SCAN", "before_relaxation": {"source": "a calculated one from the Alexandria database", "space_group": "C2/m", "cell": {"a": 9.282, "b": 4.078, "c": 8.738, "beta": 109.92}, "sites": [["Pd", "4i", 0.3344, 0, 0.7779], ["Ag", "4i", 0.0008, 0, 0.6682], ["Ag", "4i", 0.3328, 0, 0.1103], ["Au", "2a", 0, 0, 0], ["Au", "4i", 0.3314, 0, 0.4423]]}}, "values": {"formation_energy_eV_per_atom": -0.115, "energy_above_hull_meV_per_atom": 0, "cohesive_energy_eV_per_atom": 3.44, "band_gap_eV": 0.0, "states_at_fermi_level_per_eV_per_atom": 0.27, "unenhanced_sommerfeld_coefficient_mJ_per_K2_per_mol_of_atoms": 0.64, "density_g_per_cm3": 13.62, "volume_Å3_per_atom": 16.74, "magnetic_order": "none", "formation_energy_with_spin_orbit_eV_per_atom": -0.115, "band_gap_with_spin_orbit_eV": 0.0, "states_at_fermi_level_with_spin_orbit_per_eV_per_atom": 0.28, "dimensions_of_bonding": 3, "is_polar": false, "nearest_neighbours_Å": {"Ag–Ag": 2.85, "Pd–Au": 2.85}, "neighbours": {"Pd": "5 Au (4 at 2.85 and 1 at 2.88 Å) and 7 Ag at 2.86 to 2.89 Å [cuboctahedron]", "Ag1": "3 Ag (2 at 2.86 and 1 at 2.89 Å), 6 Au (2 at 2.86, 2 at 2.88 and 2 at 2.89 Å) and 3 Pd at 2.88 Å [cuboctahedron]", "Ag2": "4 Ag (2 at 2.85 and 2 at 2.86 Å), 4 Au (1 at 2.86, 1 at 2.87 and 2 at 2.88 Å) and 4 Pd (1 at 2.86, 1 at 2.87 and 2 at 2.89 Å) [cuboctahedron]", "Au1": "4 Pd at 2.85 Å and 8 Ag (2 at 2.86, 2 at 2.87 and 4 at 2.88 Å) [cuboctahedron]", "Au2": "3 Pd (2 at 2.85 and 1 at 2.88 Å), 6 Ag (2 at 2.86, 2 at 2.88 and 2 at 2.89 Å) and 3 Au (2 at 2.88 and 1 at 2.91 Å) [cuboctahedron]"}, "lowest_mixture_of_other_formulas": [{"formula": "PdAg2Au", "space_group": "P4/mmm", "share_of_atoms": 0.611, "formation_energy_eV_per_atom": -0.116, "structure_is_from": "Alexandria"}, {"formula": "PdAgAu2", "space_group": "P4/mmm", "share_of_atoms": 0.222, "formation_energy_eV_per_atom": -0.122, "structure_is_from": "Alexandria"}, {"formula": "PdAg6Au5", "space_group": "Immm", "share_of_atoms": 0.167, "formation_energy_eV_per_atom": -0.095, "structure_is_from": "Alexandria"}], "energy_above_that_mixture_meV_per_atom": -1}, "notes_on_the_results": {"notes": ["The relaxed crystal is itself among the listed phases, one from Alexandria.", "No lower state came from starting with parallel spins."]}, "run_times": {"relaxation_and_ground_state": ["The learned potential PET-MAD, first guess at the structure, which DFT may not use (9 atoms): 16 s on 4 vCPUs (AMD EPYC).", "r²SCAN single point, 2 runs (9 atoms): 18 s (240 k-points, light settings) and 20 s (72 k-points, spin-polarised) on 4 vCPUs.", "r²SCAN single point, 3 runs (9 atoms): from 9 s (240 k-points, spin-polarised, light settings) to 13 s (675 k-points) on 16 vCPUs (AMD EPYC), summing to 33 s.", "r²SCAN relaxation, 2 runs (9 atoms): 10 s (240 k-points, 6 steps) and 27 s (675 k-points, 5 steps) on 16 vCPUs (AMD EPYC).", "r²SCAN single point with band energies (9 atoms, 300 k-points, bands at 432 k-points): 22 s on 16 vCPUs (AMD EPYC).", "r²SCAN single point with density of states (9 atoms, 144 k-points, 1,152-point k-mesh for the density of states): 13 s on 16 vCPUs (AMD EPYC).", "r²SCAN+SOC single point with density of states (9 atoms, 144 k-points, 1,152-point k-mesh for the density of states): 45 s on 16 vCPUs (AMD EPYC).", "Together these used 44 vCPU-minutes."]}}